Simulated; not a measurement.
{"formula": "ZnGaON", "space_group": "Pca2_1", "property": "point defect", "of": {"defect": "Al on Zn's site"}, "method": {"name": "r²SCAN supercell at one k-point, searched from several starting structures in PBEsol, relaxed in VASP, given its energies by single points in our DFT code, corrected for its size, and set against HSE06's band edges", "program": "VASP 6.6.1 for the supercells' structures, with our DFT code for their energies, our DFT code for the band edges and the permittivity, and pydefect 0.10.1 for the correction", "known_error": "Twenty donors' levels were 0.15 eV from measured ones on average, but the seven deeper than 0.1 eV were 0.4 off and the worst 1.4; formation energies were 0.5 eV off for Schottky and Frenkel pairs, nearly all in halides, and a like calculation of neutral oxygen vacancies was 0.8 eV off. All those tests but the oxygen vacancies' had VASP's energies for the supercells, and not our DFT code's. The cells weren't relaxed again in our DFT code, which would usually change the energies only slightly."}, "notes": ["Charges from +1 to −1 were calculated, in a supercell of 64 atoms whose images lie 10.0 Å apart. There, at one mean-value k-point, away from Γ, VASP relaxed eleven defect structures with PBEsol, and then, with r²SCAN, the best at each charge that the defect held. A relaxation stops, often at its first step in the second functional, once it is predicted to gain under 4 meV more in the first or 8 meV in the second, and that gain is counted. One that runs out of steps may have up to 50 meV left. The size correction (after Kumagai and Oba) uses a static permittivity of 9.0 to 10.6 by axis.", "The remaining notes are on the crystal's structure and ground state.", "The gap of an oxide of Zn, Cd, In or tetravalent Sn in r²SCAN is often half the real one."], "caution": "Some of these results are doubtful; see the notes after them.", "structure": {"cell": {"a": 5.561, "b": 6.41, "c": 5.206}, "sites": [["Zn", "4a", 0.0792, 0.1336, 0], ["Ga", "4a", 0.0876, 0.6168, 0.0008], ["O", "4a", 0.0735, 0.1325, 0.3904], ["N", "4a", 0.0905, 0.6184, 0.3694]], "relaxed_in": "r²SCAN", "starting_structure": "a calculated one from the Open Quantum Materials Database"}, "values": {"host_band_gap_eV": 2.68, "stable_charges": [1, 0], "transition_levels": [{"charges": "+1/0", "above_valence_band_eV": 2.65, "below_conduction_band_eV": 0.03, "kind": "shallow donor"}], "formation_energy_with_fermi_level_at_valence_band_top_eV": {"+1": -1.3, "0": 1.34}, "formation_energy_with_fermi_level_in_mid_gap_eV": 0.03, "growth_for_these_energies": {"chemical_potentials_from_elements_at_0_K_eV": {"Al": -3.59, "Zn": 0.0}, "in_equilibrium_with": ["elemental Zn", "solid GaN from the Materials Project", "solid ZnO from the Materials Project", "solid ZnAl₂O₄ from the Materials Project", "solid ZnGa₂O₄ from the Materials Project"]}}, "ground_state": {"method": "r²SCAN", "program": "our DFT code", "energy_above_hull_meV_per_atom": 10, "magnetic_order": "none"}, "notes_on_the_results": {"notes": ["Aligned by the mean electrostatic potential, HSE06's valence-band top lies 0.64 eV below r²SCAN's, and its conduction-band bottom 0.32 eV above r²SCAN's, whose gap is 1.72 eV with the supercell's settings. Unless it is said below, a deep level stays put while those edges move, so its depth changes by that edge's shift.", "The formation energies and levels are from single points in our DFT code with r²SCAN, at the same k-point, on the structures that VASP relaxed: the perfect cell's and the defect's at charges of +1 and −1. The elements' energies are our DFT code's too, as the chemical potentials are. The structures, the spins, the orbitals that decide which states count and the band masses are VASP's. So are r²SCAN's own gap and band edges above.", "The level (+1/0) is shallow: no deeper state of its electron was found by a search that began in PBEsol, and a hydrogen-like model with a calculated band mass of 0.2 free-electron masses binds it by roughly 0.029 eV.", "At a charge of +1, it has 3 O at 1.82 Å and 1 N at 1.87 Å, where Zn had 1 N at 1.97 Å and 3 O at 1.99 to 2.03 Å.", "By these energies the crystal can't form from N₂ and O₂ at 1000 K and 1 bar (−1.03 eV for N and −1.10 eV for O), so the growth that needs the least of those gases is taken, whether or not it is the best.", "At a charge of −1 the extra electrons spread widely from each of the search's usual starting structures that settled in PBEsol, whose conduction band lies too low. So four distorted starting structures were relaxed again at a k-point where that band lies 0.93 eV higher. The lowest structure that kept those electrons localised was relaxed in r²SCAN at the usual k-point, and kept them there too.", "With the Fermi level at the valence-band top, the formation energy is 7.49 eV at a charge of −1. By these runs that charge is never stable, and in a larger cell the defect may not keep it.", "With the Fermi level less than 1.30 eV above the valence-band top its energy is below zero, so it would form until it had pushed the Fermi level back.", "Only the nearest neighbours are listed, so longer bonds may be left out. HSE06 often makes so wide a gap too narrow, by a few tenths of an eV or, in the widest, by over 2 eV, so levels may lie further from one edge or both than is given, and one just inside the true gap may be missed. The edges' error also passes into the formation energies of charged states, and of those with a shallow or localised carrier.", "The remaining notes are on the crystal's structure and ground state.", "The crystal lies 10 meV per atom above another structure of this formula, one from our own calculations in space group P3m1."]}, "run_times": {"this_property": ["Our DFT code, r²SCAN single point (16 atoms, 48 k-points): 11 s on 4 vCPUs (AMD EPYC).", "Our DFT code, HSE06 single point (16 atoms, 54 k-points): 50 s on 16 vCPUs (AMD EPYC).", "Our DFT code, r²SCAN single point with band energies (16 atoms, 108 k-points, bands at 4 k-points): 19 s on 4 vCPUs (AMD EPYC).", "Our DFT code, r²SCAN DFPT Γ-point phonons, permittivity and Born charges with their ground state (16 atoms, 96 k-points, further k-points of its own for the field's response): 70 s on 16 vCPUs (AMD EPYC).", "pydefect, finite-size charge corrections, 11 runs: 2 to 3 s each on 4 vCPUs (AMD EPYC), summing to 28 s.", "Our DFT code, r²SCAN single point, 3 runs (64 atoms, 1 k-point): from 23 s to 27 s (both of those: charged cell) on 4 vCPUs (Intel Xeon), summing to 75 s.", "Its runs, timed or not, include those on the perfect crystal, and any on an element, but not those behind its hull of competing phases."]}}